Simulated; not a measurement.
{"step": "RhCl(PF3)2* → Rh(PF3)2* + Cl*", "covered_by": "CH3*, 14 in the cell, or 7.9 a nm²", "face": "Rh(211)", "about": "Part of a network of reactions for the thermal atomic layer deposition of Rh on itself. The slab was cut from the crystal at rev-vdW-DF2's lattice (a = 3.811 Å), and is 8.4 Å thick, with its lowest 50% of atoms held. It has (111) terraces three atoms wide, between (100) steps. In rev-vdW-DF2's tests of this slab with Cl, CO and an adatom, a finer k-mesh than the energies' moved an energy of adsorption by up to 0.02 eV (1.3%), a wider cell (where the site was the same) by 0.006 eV (0.4%), and more held layers by 0.03 eV (1.7%), where the percentages are of those energies' mean size. The clean slab has no moment in rev-vdW-DF2, but r²SCAN+rVV10 has a magnetic state that is 2 meV an atom lower, which isn't used.", "method": "Plane-wave PAW DFT in our DFT code. rev-vdW-DF2 made the structures and vibrations, from starts that learned potentials proposed, and r²SCAN+rVV10, optB88-vdW and RPBE are single points on those structures. optB88-vdW is close kin to rev-vdW-DF2, so their agreement shows little. RPBE has no dispersion, so it binds large fragments too weakly, to the slab and to each other. A star marks what is adsorbed. Energies are electronic, with no zero-point energy unless they say so. PET-MAD ran with D3 dispersion. The slab is Rh120, with its lowest 60 atoms held, in a cell of 1.78 nm² by 25 Å, with a dipole correction. Its k-mesh is 2×2 shifted for structures and 2×2 shifted for energies, which are extrapolated from a Gaussian smearing of 0.2 eV. Each energy had a search for lower electronic states. rev-vdW-DF2's also tested for a magnet, and the other methods have spin only where it found one. In a bond or a structure the slab's atoms are marked (s) and the layer's (l), and z is from the slab's highest atom under the layer alone. Atoms count as bonded within 1.22 times the sum of their covalent radii plus 0.1 Å, and hollows of different stacking aren't told apart. Wavenumbers are with the slab held still, so by the reduced mass the stretch of a bond to one of its atoms is too low, by up to about half where that atom is much the lighter. The layer is held still too, so the stretch of a heavy atom's bond to one of its light atoms can be several times too low. The layer's copies are spectators, and whatever the equation names is added to them. Every structure has that same count, which stay whole on the slab but are arranged anew, and its energy is taken against the layer alone, as its own search arranged it, which needn't be the lowest way. What is added can squeeze the spectators into the rest of a small cell, which can cost more than on a wide face at this coverage. Only a metal atom that is added, bare or in a complex, may bond to spectators, and not if one of its ligands is their like. Any other bond to one counts as another species, and so as another step. Whether such a layer would form, or last at a process's temperature, isn't tested here. Each reactant and product is at its lowest found, in a cell of its own with the whole layer. But RhCl(PF3)2* was sought by landing the free molecule, so a lower form may lie behind a barrier. A path may pass through such a form, and the values still count from the given one.", "the_layer_alone_in_rev-vdW-DF2": {"copies_by_their_bonds": {"C to 1 Rh": 11, "C to 2 Rh; H to 1 Rh": 2, "C to 3 Rh": 1}}, "search": "The learned potential PET-MAD began 18 scans and 40 guesses with the bonds half made, tried tops in 64 further arrangements of the spectators, and refined the lowest. DFT tried 3 of its lowest paths, and a lower one may exist. Moves between sites, of the spectators too, are taken to be faster than the step.", "known_errors": ["Against 15 barriers of small molecules on Ru, Rh, Ir and NiAl, derived from measurements (three are those of functionals that match molecular beams, one of them RPBE), the mean absolute error was 0.41 eV (46% of the mean size) in rev-vdW-DF2, 0.50 (55%) in r²SCAN+rVV10, 0.35 (39%) in optB88-vdW and 0.16 (18%) in RPBE. On average rev-vdW-DF2 put the 7 from the gas 0.56 eV (77%) too low, the 5 splittings on the surface 0.29 eV (31%) too low and the 3 recombinations 0.28 eV (22%) too high. In rev-vdW-DF2, 29 differences between them of over 0.2 eV (0.87 on average) were 58% off, and 86% had the right sign. So rev-vdW-DF2 missed our pass mark (0.2 eV and 25%, with differences under 50% off and 85% right in sign). RPBE met it. Trends between faces are barely tested. No measured case had a halogen, a precursor or a large ligand, or was on Mo or a silicide.", "In all 26 whole reactions that were checked against tabulated enthalpies (of metal halides, carbonyls and RuO₄), all four methods put the way from the gaseous precursor to the film too far uphill, by a mean 1.6 to 1.9 eV a molecule (47% to 57% of the mean size). Their spread doesn't show this error, and how it's shared among the steps is unknown.", "That check is of clean faces. Among spectators only two values were checked, water's binding among O on Ru and CO's barrier to burning among O on Rh (with 0.44 of a layer, against the measured 0.5), and the mean absolute error was 0.18 eV (20% of the mean size) in rev-vdW-DF2, 0.33 (37%) in r²SCAN+rVV10, 0.18 (21%) in optB88-vdW and 0.27 (30%) in RPBE. These are too few for a pass.", "A lower arrangement may exist. A fragment that is no step's reactant has seldom had such a start.", "Of 161 random states and tops on covered faces, a search twice as long from another seed found one lower by over 0.1 eV for 29 (18%), by 1.12 eV at most, and only a higher one for 25. It found one for 1 of the 2 that had none.", "In 14 random cases with no spin in the narrower cells, VASP's r²SCAN+rVV10 gave the saddles' heights over their two ends within 0.008 eV of this program's on average (1.0% of their mean size), and 0.04 eV at worst."], "outcome": "The top is a saddle that was converged on DFT's forces, with a negative curvature along its mode. DFT relaxations from its two sides gave the structures before and after it. Those could stop at 0.05 eV/Å, so either may be a shelf and no true minimum.", "top_above_the_reactants_eV": {"covered": {"rev-vdW-DF2": 0.61, "r²SCAN+rVV10": 0.66, "optB88-vdW": 0.55, "RPBE": 0.57, "range": "0.11 eV, 18% of their mean size (0.11 eV without RPBE)"}, "clean": {"rev-vdW-DF2": 0.08, "r²SCAN+rVV10": 0.07, "optB88-vdW": 0.07, "RPBE": 0.03}}, "top_above_the_free_molecule_eV": {"covered": {"rev-vdW-DF2": -0.34, "r²SCAN+rVV10": -0.95, "optB88-vdW": -0.2, "RPBE": 3.18, "range": "4.13 eV, 354% of their mean size (0.75 eV without RPBE)", "signs": "differ, but only by RPBE's"}, "clean": {"rev-vdW-DF2": -4.16, "r²SCAN+rVV10": -4.73, "optB88-vdW": -4.16, "RPBE": -2.19}}, "rise_of_the_top_from_the_clean_face_eV": {"rev-vdW-DF2": 3.82, "r²SCAN+rVV10": 3.78, "optB88-vdW": 3.95, "RPBE": 5.37, "range": "1.59 eV, 38% of their mean size (0.17 eV without RPBE)", "signs": "agree"}, "entrance": "PET-MAD pressed the molecule through the layer onto the slab and lifted it off in several ways, and DFT relaxed only the highest point of the lowest one or two, with the height of its centre held and springs that keep its bonds from stretching far, which can raise it. A point whose layer then moved by over 0.8 Å is passed over, so the easiest way in may be lower. It lay 4.6 Å from the slab, and at 0.67 eV against the free molecule in rev-vdW-DF2. It was still 1.2 Å above the layer there, so that energy probably comes from bending the molecule or rearranging the layer, which weren't told apart. It may be a real cost of getting ready to bind, or may be the search's. The layer moved by up to 0.7 Å in that relaxation, so a point further in may lie higher.", "rates": {"about": "By transition-state theory, at kT/h over the highest in free energy of the top and the two sides, with no tunnelling, diffusion or count of equivalent paths. Where two fragments meet, a constant is per site, and is to be multiplied by both coverages. The adsorbate's atoms vibrate harmonically on a rigid slab, with imaginary modes and those under 50 cm⁻¹ raised to that, which understates the entropy of what is loosely bound. They leave out the layer's own vibrations and the entropy of its arrangements. The products apart have no energy here, so no rise to them is counted.", "°C": [200, 300, 400], "forward": {"rev-vdW-DF2_zero_point_change_to_the_top_eV": 0.0, "rev-vdW-DF2_prefactor_over_the_top_at_300_°C_per_s": "3.5e+12", "log10_rate_constant_per_s": {"rev-vdW-DF2": [6.1, 7.2, 8.0], "r²SCAN+rVV10": [5.5, 6.7, 7.6], "optB88-vdW": [6.7, 7.7, 8.4], "RPBE": [6.5, 7.5, 8.3], "range": [1.2, 1.0, 0.8], "range_without_RPBE": [1.2, 1.0, 0.8]}}, "from_the_gas": {"about": "Of an ideal gas that is trapped at every collision, and then either leaves or takes this step, on 15 sites a nm². It assumes a free way to where the path begins, which may be a ready hole in the layer, so the real chance may be orders of magnitude lower.", "collisions_per_site_and_s_at_10_Pa": [4600.0, 4100.0, 3800.0], "log10_chance_per_collision_if_the_way_in_is_free": {"rev-vdW-DF2": [-4.2, -4.6, -4.9], "r²SCAN+rVV10": [0.0, -0.1, -0.5], "optB88-vdW": [-5.6, -5.8, -6.0], "RPBE": [-41.7, -35.6, -31.3], "range": [41.7, 35.5, 30.8], "range_without_RPBE": [5.6, 5.7, 5.5]}}}, "in_rev-vdW-DF2": {"apart": {"RhCl(PF3)2*": "Rh to 5 Rh; Cl to 2 Rh; P to 1 Rh"}, "along_the_path": {"before": {"eV_against_the_top_on_the_structures_mesh": -0.08, "parting_Rh1–Cl2_Å": 2.74, "bonded": "Rh to 5 Rh; Cl to 3 Rh"}, "top": {"eV_against_the_top_on_the_structures_mesh": 0.0, "parting_Rh1–Cl2_Å": 3.21, "bonded": "Rh to 5 Rh; Cl to 2 Rh"}, "after": {"eV_against_the_top_on_the_structures_mesh": -0.1, "parting_Rh1–Cl2_Å": 3.97, "bonded": "Rh to 5 Rh; Cl to 3 Rh"}}, "at_the_top": {"bonds_to_the_slab_Å": {"Rh1–Rh(s)": [2.71, 2.71, 2.71, 2.75, 2.87], "Cl2–Rh(s)": [2.34, 2.44]}, "own_bonds_Å": {"Rh1–P4": 2.22, "F3–P4": 1.58, "P4–F5": 1.59, "P4–F6": 1.58, "Rh1–P8": 2.16, "F7–P8": 1.57, "P8–F9": 1.59, "P8–F10": 1.6}, "bader_charge_e": -0.49, "bader_charges_e": {"Rh1": -0.08, "Cl2": -0.39, "F3": -0.79, "P4": 2.4, "F5": -0.79, "F6": -0.81, "F7": -0.82, "P8": 2.38, "F9": -0.79, "F10": -0.8}, "work_function_eV": {"the_layer_alone": 4.67, "with_it": 4.89}, "wavenumbers_cm-1": "42 61 68 75 81 93 106 110 126 136 170 181 186 202 214 238 260 280 336 344 369 385 483 501 763 765 795 797 816 832", "to_the_nearest_spectators_Å": ["F6–H(l) 2.25", "F10–H(l) 2.32", "F7–H(l) 2.33"], "structure_Å": "Rh1 0.00 0.00 0.95; Cl2 2.10 2.39 1.36; F3 0.96 1.36 3.78; P4 -0.25 1.25 2.76; F5 -1.28 0.69 3.84; F6 -0.71 2.76 2.85; F7 0.86 -3.03 1.99; P8 0.19 -1.65 2.32; F9 1.03 -1.39 3.65; F10 -1.09 -2.22 3.09; Rh(s) -0.18 1.31 -1.42; Rh(s) 0.40 -1.31 -1.39; Rh(s) 2.26 0.41 -0.77; Rh(s) -2.43 0.92 0.06; Rh(s) -1.79 -1.79 -0.03; Rh(s) 1.68 3.08 -0.84; Rh(s) 4.19 2.21 0.10; H(l) -2.31 3.85 1.71; H(l) -2.99 -2.14 1.77; H(l) -0.91 -4.53 1.77"}}, "notes": ["On the clean face, the Rh–Cl distance is already 2.88 Å in the minimum before the saddle, which is past what counts as a bond. ", "In RPBE the reactant lies above the free molecule at this structure, so barriers and rates from that state mean little there."], "doubts": ["Some of these results are doubtful; see the notes after them."], "notes_on_the_results": {"doubts": ["RhCl(PF3)2* has a pose 0.26 eV lower in rev-vdW-DF2 that counts as broken, though its Rh–P distance is only 3.14 Å, so its energy depends on where a bond is taken to end.", "In rev-vdW-DF2 2 of 7 starts of RhCl(PF3)2* didn't stay as they were. The lowest of those became RhCl(PF3)* + PF3*, 0.26 eV below the given state, which may be short-lived.", "RhCl(PF3)2* on the clean face is 0.16 eV higher in rev-vdW-DF2 in the lowest pose found with no bond past the usual limit.", "In rev-vdW-DF2 3 of 5 starts of RhCl(PF3)2* on the clean face didn't stay as they were. The lowest of those became Rh(PF3)* + PF3* + Cl*, 0.68 eV below the given state, which may be short-lived.", "On PET-MAD 63 of 112 starts of RhCl(PF3)2* on the clean face broke up, so it may split as it lands. Its state is only the lowest that stayed whole.", "On a rigid slab the saddle has no imaginary mode, so its lowest one is left out of the rates."]}, "run_times": ["a search for a fragment's layers with the learned potential PET-MAD (240 atoms): 11,881 s on 16 vCPUs (Intel Xeon).", "anneals by molecular dynamics, and relaxations with a learned potential, and not DFT (176 atoms): 99 s on one shared H100.", "relaxations with a learned potential, and not DFT (176 atoms): 1 s on one shared H100.", "rev-vdW-DF2 relaxation of a slab in our DFT code, 5 runs (176 atoms): 360 to 811 s each on 16 vCPUs (AMD EPYC, Intel Xeon).", "rev-vdW-DF2 single point on a slab in our DFT code, with a search for lower electronic states, 3 runs (176 to 186 atoms): 93 to 739 s each on 16 vCPUs (AMD EPYC, Intel Xeon).", "a search for a fragment's poses with the learned potential PET-MAD (130 atoms): 2,266 s on 16 vCPUs (AMD EPYC).", "a search for a step's saddles with the learned potential PET-MAD, 2 runs (130 to 186 atoms): 1,380 to 4,531 s each on 16 vCPUs (AMD EPYC).", "a search for a fragment's poses among spectators with the learned potential PET-MAD (186 atoms): 3,491 s on 16 vCPUs (Intel Xeon).", "rev-vdW-DF2 search for a saddle and its ends in our DFT code, with the learned potential PET-MAD choosing the steps (186 atoms): 10,915 s on 16 vCPUs (Intel Xeon).", "r²SCAN+rVV10 single point on a slab in our DFT code, with a search for lower electronic states, 2 runs (176 to 186 atoms): 348 to 446 s each on 16 vCPUs (AMD EPYC, Intel Xeon).", "optB88-vdW single point on a slab in our DFT code, with a search for lower electronic states, 2 runs (176 to 186 atoms): 94 to 130 s each on 16 vCPUs (AMD EPYC).", "RPBE single point on a slab in our DFT code, with a search for lower electronic states, 2 runs (176 to 186 atoms): 84 to 104 s each on 16 vCPUs (AMD EPYC).", "rev-vdW-DF2 force constants of an adsorbate by finite differences in our DFT code, 2 runs (186 atoms): 1,883 to 2,139 s each on 16 vCPUs (Intel Xeon)."]}